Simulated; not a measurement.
{"formula": "La2YCo9", "space_group": "R-3m", "property": "relaxed structure and formation energy", "method": {"name": "r²SCAN", "program": "dft", "known_error": "On magnetic metals in our tests, it missed measured formation enthalpies by 0.08 eV per atom and volumes by 2% on average. Its competing phases and elements may have used any of our builds. Put on one zero, their energies agreed within 0.13 meV per atom in nine of ten, but about one magnetic run in fifty ended in another state."}, "notes": ["A learned potential took the relaxation's first steps, and DFT finished it. No distortion of lower symmetry was looked for, except any that an order of spins or orbitals brings, so the crystal may be unstable against one.", "The hull is built from a list of measured and predicted phases of these elements, in the same method. Most of those were relaxed by a learned potential and then loosely by DFT, which in a few left the potential's cell as it was.", "In our tests the cohesive energies of 22 transition metals missed by 0.4 eV per atom on average, and a compound carries its elements' errors in proportion.", "The states at the Fermi level are averaged over about 0.1 eV.", "A label such as Co1 counts that element's sites, in the structure's order.", "The formation energy is relative to double hcp La, hcp Y (ferromagnetic in r²SCAN, unlike the real metal; the moments lower that metal by about 40 meV per Y atom) and ferromagnetic fcc Co (lower in r²SCAN than its usual form).", "Our list of phases has no other structure of this formula, so none was compared.", "r²SCAN puts the magnetic metals Cr, Fe and Co too low in energy beside many of their compounds, so one that has been made can seem unstable, most of all where that element is among its competing phases. In our tests, the formation energies of CoSb, Co₂P, Zr₂Co, HfCo₂, FeGe, FeSi and Cr₃Si lay about 0.1 to 0.2 eV per atom above measured ones, but those of Pt's alloys with Cr or Fe (CrPt₃, FePt, FePt₃ and Fe₃Pt) lay about as far below.", "r²SCAN can give a metal moments that are too large, or that the real one lacks, and can choose the wrong order."], "caution": "Some of these results are doubtful; see the notes after them.", "values": {"formation_energy_eV_per_atom": 0.011, "energy_above_hull_meV_per_atom": 86, "cohesive_energy_eV_per_atom": 4.53, "band_gap_eV": 0.0, "states_at_fermi_level_per_eV_per_atom": 0.82, "unenhanced_sommerfeld_coefficient_mJ_per_K2_per_mol_of_atoms": 1.94, "density_g_per_cm3": 8.04, "volume_Å3_per_atom": 15.43, "magnetic_order": "ferromagnetic", "kind_of_order_is_decided_in_this_method": true, "net_moment_μB_per_formula_unit": 11.99, "dimensions_of_bonding": 3, "is_polar": false, "nearest_neighbours_Å": {"Co–Co": 2.32, "Y–Co": 2.95, "La–Co": 3.0}, "neighbours": {"La": "12 Co (3 at 3.00, 6 at 3.03 and 3 at 3.21 Å), 3 La at 3.17 Å and 1 Y at 3.52 Å", "Y": "18 Co (6 at 2.95 and 12 at 3.18 Å) and 2 La at 3.52 Å", "Co1": "6 Co at 2.61 Å and 6 La at 3.00 Å [icosahedron]", "Co2": "6 Co (3 at 2.32 and 3 at 2.49 Å) and 3 Y at 2.95 Å", "Co3": "7 Co at 2.32 to 2.71 Å, 3 La (2 at 3.03 and 1 at 3.21 Å) and 2 Y at 3.18 Å [icosahedron]"}, "lowest_mixture_of_other_formulas": [{"formula": "YCo11", "space_group": "I4_1/amd", "share_of_atoms": 0.52, "formation_energy_eV_per_atom": -0.06, "structure_is_from": "our own calculations"}, {"formula": "LaCo", "space_group": "P6_3/mmc", "share_of_atoms": 0.333, "formation_energy_eV_per_atom": -0.07, "structure_is_from": "our own calculations"}, {"formula": "Y3Co8", "space_group": "Im-3m", "share_of_atoms": 0.147, "formation_energy_eV_per_atom": -0.14, "structure_is_by_analogy": true}], "energy_above_that_mixture_meV_per_atom": 86}, "structure": {"cell": {"a": 5.101, "c": 24.658}, "sites": [["La", "6c", 0, 0, 0.1429], ["Y", "3a", 0, 0, 0], ["Co", "3b", 0, 0, 0.5], ["Co", "6c", 0, 0, 0.3261], ["Co", "18h", 0.1562, 0.8438, 0.41]], "relaxed_in": "r²SCAN", "before_relaxation": {"source": "a calculated one from the Alexandria database", "space_group": "R-3m", "cell": {"a": 4.994, "c": 25.238}, "sites": [["La", "6c", 0, 0, 0.1398], ["Y", "3a", 0, 0, 0], ["Co", "3b", 0, 0, 0.5], ["Co", "6c", 0, 0, 0.3324], ["Co", "18h", 0.1643, 0.8357, 0.4107]]}}, "notes_on_the_results": {"notes": ["In a separate calculation of its elastic constants at 0 K, a strain lowered the structure's energy, so it came out mechanically unstable. These values are for it undistorted."]}, "run_times": {"relaxation_and_ground_state": ["The learned potential PET-OMat, first guess at the structure, which DFT may not use (12 atoms): 12 s on 4 vCPUs (AMD EPYC).", "r²SCAN single point, 3 runs (12 atoms, spin-polarised): from 51 s (50 k-points) to 91 s (196 k-points, light settings) on 4 vCPUs (Intel Xeon), summing to 3.6 min.", "r²SCAN single point (12 atoms, 196 k-points, spin-polarised, light settings): 3.0 min on 16 vCPUs (Intel Xeon).", "r²SCAN relaxation, 5 runs (spin-polarised): from 35 s (12 atoms, 256 k-points, 8 steps) to 2.7 min (24 atoms, 121 k-points, 12 steps) on 16 vCPUs (Intel Xeon), summing to 5.5 min.", "r²SCAN single point, 6 runs (12 atoms, light settings): from 14 s (196 k-points) to 54 s (196 k-points, spin-polarised) on 4 vCPUs (Intel Xeon), summing to 3.3 min.", "r²SCAN single point, 11 runs (spin-polarised): from 21 s (24 atoms, 98 k-points, light settings) to 3.2 min (12 atoms, 196 k-points, light settings) on 16 vCPUs (Intel Xeon), summing to 10 min.", "r²SCAN single point with band energies (12 atoms, 512 k-points, bands at 150 k-points, spin-polarised): 43 s on 16 vCPUs (Intel Xeon).", "Together these used 5.6 vCPU-hours."]}}